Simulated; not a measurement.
{"formula": "Ag3NbSe2S2", "space_group": "Cmm2", "property": "point defect", "of": {"defect": "Sr on Ag's site", "site": ["Ag", "4c", 0.25, 0.25, 0.4981]}, "method": {"name": "r²SCAN+rVV10 supercell at one k-point, searched from several starting structures in PBEsol, corrected for its size, and set against HSE06's band edges", "program": "VASP 6.6.1, with our DFT code for the band edges and the permittivity, and pydefect 0.10.1 for the correction"}, "notes": ["Charges from +1 to −1 were calculated, in a supercell of 48 atoms whose images lie 10.7 Å apart. There, at one mean-value k-point, away from Γ, VASP relaxed 14 defect structures with PBEsol, and then, with r²SCAN+rVV10, the best at each charge that the defect held. A relaxation stops, often at its first step in the second functional, once it is predicted to gain under 4 meV more in the first or 8 meV in the second, and that gain is counted. One that runs out of steps may have up to 50 meV left. The size correction (after Kumagai and Oba) uses a static permittivity of 5.5 to 5.7 by axis. Of two sites it is on the one that is lowest at a charge of +1, by 0.33 eV in PBEsol. Its other charges were started only there, and on another site its levels may differ.", "The remaining notes are on the crystal's structure and ground state.", "r²SCAN+rVV10 puts Cu's and Ag's filled d levels too high, so such a compound's gap is typically 0.6 to 1.1 eV too narrow, and can close."], "caution": "Some of these results are doubtful; see the notes after them.", "structure": {"cell": {"a": 8.347, "b": 8.773, "c": 6.051}, "sites": [["Ag", "2a", 0, 0, 0], ["Ag", "4c", 0.25, 0.25, 0.4981], ["Nb", "2a", 0, 0, 0.4995], ["Se", "4d", 0.2452, 0, 0.7348], ["S", "4e", 0, 0.2163, 0.2748]], "relaxed_in": "r²SCAN+rVV10", "starting_structure": "a calculated one from the Open Quantum Materials Database"}, "values": {"stable_charges": null, "transition_levels": null, "formation_energy_with_fermi_level_at_valence_band_top_eV": null, "formation_energy_with_fermi_level_in_mid_gap_eV": null}, "ground_state": {"method": "r²SCAN+rVV10", "program": "our DFT code", "energy_above_hull_meV_per_atom": 60, "magnetic_order": "none"}, "notes_on_the_results": {"notes": ["The band edges are HSE06's, by our DFT code, 2.3 eV apart. Aligned by the mean electrostatic potential, HSE06's valence-band top lies 0.34 eV below r²SCAN+rVV10's, and its conduction-band bottom 0.30 eV above r²SCAN+rVV10's, whose gap is 1.64 eV with the supercell's settings. Unless it is said below, a deep level stays put while those edges move, so its depth changes by that edge's shift.", "The defect's levels aren't settled, since at a charge of 0 the whole cell rearranged. Started from the same rearrangement, the perfect supercell gains nothing that matters in PBEsol, so the rearrangement is the defect's own, and reaches too far for this cell.", "The study goes on without counting those runs of the defect, so none of the numbers below is settled. That leaves no calculated state at a charge of 0, though one there may be stable. It may lie far lower, so any formation energy below may be far too high, and any charge beyond those that were calculated is a guess. As the Fermi level rises through the gap, the defect's charge goes from +1 to 0, then −1. (+1/0) isn't settled: at a charge of 0, a state that holds its electron may be missing. Whatever that state's energy, the charges +1 and −1 cross 2.12 eV above the valence-band top and 0.16 eV below the conduction-band bottom, so the donor level is at least that deep. (0/−1) isn't settled: at a charge of 0, a state that holds its electron may be missing. The charge of −1 may not be stable at all, since the state at a charge of 0 may lie lower.", "At a charge of +1, it has 3 Se at 2.96 to 3.33 Å, 3 S at 3.07 to 3.41 Å, 2 Ag at 3.48 to 3.53 Å and 1 Nb at 3.54 Å, where Ag had 2 S at 2.50 Å, 2 Se at 2.62 Å and 2 Nb at 3.03 Å (of which 1 Nb is now 3.96 Å away), and lies 2.0 Å off the site, and one Se atom has moved 1.1 Å away from the defect's site. At a charge of −1, with two unpaired electrons and 86% of the atoms' spin on two Nb, it has 2 S at 2.81 Å, 2 Se at 2.93 Å and 2 Nb at 3.38 Å, where Ag had 2 S at 2.50 Å, 2 Se at 2.62 Å and 2 Nb at 3.03 Å.", "Formation energy, not settled: 1.96 eV with the Fermi level in mid-gap (0.82 eV at the valence-band top and 2.79 eV at the conduction-band bottom), under the conditions of growth that favour the defect most, with chemical potentials, counted from the elements at 0 K, of −4.95 eV for Sr and −0.16 eV for Ag, in equilibrium with solid AgNb₃S₆ (structure by analogy) and solid SrNb₃S₆ (structure by analogy). These energies put the crystal 60 meV per atom above its competing phases of other formulas, so it is taken as level with them, which narrows the chemical potentials' range or fixes them.", "These further numbers aren't settled. A state at a charge of 0 isn't counted, since the whole cell rearranged. If it is counted, then by r²SCAN+rVV10's own states, at +1, 0 and −1, (+1/0) lies 0.32 eV below the conduction-band bottom. A carrier in a wide orbital is counted from its band edge there, and moves with it from r²SCAN to HSE06. The energy of so spread an electron depends on the cell. At its one k-point, the perfect crystal's lowest empty level lies 0.09 eV above the conduction-band bottom.", "Each charge's spin was chosen at a k-point that splits degenerate levels, and in PBEsol unless another came close there, so a higher one may be the true one. At a charge of +1 it has moved so far that it is really an interstitial beside a vacancy. Only the nearest neighbours are listed, so longer bonds may be left out."], "on_the_method": {"known_error": "Twenty donors' levels were 0.15 eV from measured ones on average, but the seven deeper than 0.1 eV were 0.4 off and the worst 1.4; formation energies were 0.5 eV off for Schottky and Frenkel pairs, nearly all in halides, and a like calculation of neutral oxygen vacancies was 0.8 eV off."}}, "run_times": {"this_property": ["Our DFT code, r²SCAN single point, 2 runs (8 atoms): 8 s (48 k-points) and 15 s (180 k-points) on 4 vCPUs (AMD EPYC).", "Our DFT code, r²SCAN single point with band energies, 3 runs (8 atoms, 48 k-points): from 15 s (bands at 7 k-points) to 20 s (bands at 70 k-points) on 4 vCPUs (AMD EPYC), summing to 52 s.", "Our DFT code, HSE06 single point with band energies (8 atoms, 54 k-points, bands at 4 k-points): 70 s on 16 vCPUs (AMD EPYC).", "Our DFT code, r²SCAN single point with band energies (8 atoms, 108 k-points, bands at 4 k-points): 11 s on 4 vCPUs (AMD EPYC).", "Our DFT code, r²SCAN DFPT Γ-point phonons, permittivity and Born charges with their ground state (8 atoms, 105 k-points, further k-points of its own for the field's response): 35 s on 16 vCPUs (AMD EPYC).", "pydefect, finite-size charge corrections, 15 runs: 2 to 3 s each on 4 vCPUs, summing to 35 s.", "Its runs, timed or not, include those on the perfect crystal, and any on an element, but not those behind its hull of competing phases."]}}